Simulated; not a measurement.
{"fragment": "Rh(CO)4", "formula": "RhC4O4", "covered_by": "CO*, 6 in the cell, or 6.0 a nm²", "face": "Rh(111)", "about": "Part of a network of reactions for the thermal atomic layer deposition of Rh on itself. The slab was cut from the crystal at rev-vdW-DF2's lattice (a = 3.811 Å), and is 6.6 Å thick, with its lowest 50% of atoms held. In rev-vdW-DF2's tests of this slab with Cl, CO and an adatom, a finer k-mesh than the energies' moved an energy of adsorption by up to 0.01 eV (0.6%), a wider cell (where the site was the same) by 0.04 eV (2.1%), and more held layers by 0.06 eV (3.0%), where the percentages are of those energies' mean size. The clean slab has no moment in rev-vdW-DF2, but r²SCAN+rVV10 has a magnetic state that is 3 meV an atom lower, which isn't used.", "method": "Plane-wave PAW DFT in our DFT code. rev-vdW-DF2 made the structures and vibrations, from starts that learned potentials proposed, and r²SCAN+rVV10, optB88-vdW and RPBE are single points on those structures. optB88-vdW is close kin to rev-vdW-DF2, so their agreement shows little. RPBE has no dispersion, so it binds large fragments too weakly, to the slab and to each other. A star marks what is adsorbed. Energies are electronic, with no zero-point energy unless they say so. PET-MAD ran with D3 dispersion. The slab is Rh64, with its lowest 32 atoms held, in a cell of 1.01 nm² by 25 Å, with a dipole correction. Its k-mesh is 2×2 shifted for structures and 3×3 shifted for energies, which are extrapolated from a Gaussian smearing of 0.2 eV. Each energy had a search for lower electronic states. rev-vdW-DF2's also tested for a magnet, and the other methods have spin only where it found one. In a bond or a structure the slab's atoms are marked (s) and the layer's (l), and z is from the slab's highest atom under the layer alone. Atoms count as bonded within 1.22 times the sum of their covalent radii plus 0.1 Å, and hollows of different stacking aren't told apart. Wavenumbers are with the slab held still, so by the reduced mass the stretch of a bond to one of its atoms is too low, by up to about half where that atom is much the lighter. The layer is held still too, so the stretch of a heavy atom's bond to one of its light atoms can be several times too low. The layer's copies are spectators, and whatever the equation names is added to them. Every structure has that same count, which stay whole on the slab but are arranged anew, and its energy is taken against the layer alone, as its own search arranged it, which needn't be the lowest way. What is added can squeeze the spectators into the rest of a small cell, which can cost more than on a wide face at this coverage. Only a metal atom that is added, bare or in a complex, may bond to spectators, and not if one of its ligands is their like. Any other bond to one counts as another species, and so as another step. Whether such a layer would form, or last at a process's temperature, isn't tested here.", "the_layer_alone_in_rev-vdW-DF2": {"copies_by_their_bonds": {"C to 3 Rh": 6}}, "known_errors": ["Against 9 binding energies of H, O and small molecules on Ru, Rh and Ir, derived from measurements, the mean absolute error was 0.33 eV (29% of the mean size) in rev-vdW-DF2, 0.49 (43%) in r²SCAN+rVV10, 0.33 (29%) in optB88-vdW and 0.29 (25%) in RPBE. In rev-vdW-DF2, all of them were too strong. RPBE's error is mostly that of NH₃ and two alkanes, which it binds too weakly or not at all. In rev-vdW-DF2, 7 differences between them of over 0.2 eV (0.61 on average) were 25% off, and 100% had the right sign. So rev-vdW-DF2 missed our pass mark (0.2 eV and 25%, with differences under 50% off and 85% right in sign). Trends between faces are barely tested. No measured case had a halogen, a precursor or a large ligand, or was on Mo or a compound.", "In all 26 whole reactions that were checked against tabulated enthalpies (of metal halides, carbonyls and RuO₄), all four methods put the way from the gaseous precursor to the film too far uphill, by a mean 1.6 to 1.9 eV a molecule (47% to 57% of the mean size). Their spread doesn't show this error, and how it's shared among the steps is unknown.", "That check is of clean faces. Among spectators only two values were checked, water's binding among O on Ru and CO's barrier to burning among O on Rh (with 0.44 of a layer, against the measured 0.5), and the mean absolute error was 0.18 eV (20% of the mean size) in rev-vdW-DF2, 0.33 (37%) in r²SCAN+rVV10, 0.18 (21%) in optB88-vdW and 0.27 (30%) in RPBE. These are too few for a pass.", "A lower arrangement may exist. A fragment that is no step's reactant has seldom had such a start.", "Of 161 random states and tops on covered faces, a search twice as long from another seed found one lower by over 0.1 eV for 29 (18%), by 1.12 eV at most, and only a higher one for 25. It found one for 1 of the 2 that had none.", "In 14 random cases with no spin in the narrower cells, VASP's r²SCAN+rVV10 gave the saddles' heights over their two ends within 0.008 eV of this program's on average (1.0% of their mean size), and 0.04 eV at worst."], "search": "The learned potential PET-MAD relaxed 72 starts, and then 32 changes to the lowest. Some were set aside, as it bonded to a spectator (13 starts); it broke up (12 starts). Another learned potential relaxed the lowest again. DFT relaxed 5 of the proposed structures.", "reaction": "Rh(solid) + 4 CH4(g) + 4 H2O(g) → Rh(CO)4* + 12 H2(g)", "its_energy_eV": {"covered": {"rev-vdW-DF2": 5.24, "r²SCAN+rVV10": 5.69, "optB88-vdW": 4.8, "RPBE": 7.3, "range": "2.50 eV, 43% of their mean size (0.89 eV without RPBE)", "signs": "agree"}, "clean": {"r²SCAN+rVV10": 5.14, "optB88-vdW": 4.33, "RPBE": 6.23}}, "rise_from_the_clean_face_eV": {"r²SCAN+rVV10": 0.55, "optB88-vdW": 0.47, "RPBE": 1.07, "signs": "agree"}, "in_rev-vdW-DF2": {"bonded": "Rh to 3 Rh; C to 3 Rh; C to 1 Rh (×2)", "bonded_on_the_clean_face": "Rh to 3 Rh; C to 3 Rh; C to 1 Rh (×2)", "bonds_to_the_slab_Å": {"Rh1–Rh(s)": [2.73, 2.78, 2.9], "C2–Rh(s)": [2.05, 2.05, 2.08], "C6–Rh(s)": [1.99], "C8–Rh(s)": [2.02]}, "own_bonds_Å": {"Rh1–O3": 2.29, "C2–O3": 1.22, "Rh1–C4": 1.92, "C4–O5": 1.14, "Rh1–C6": 2.05, "C6–O7": 1.17, "Rh1–C8": 1.96, "C8–O9": 1.19}, "bader_charge_e": -0.3, "bader_charges_e": {"Rh1": 0.54, "C2": 0.64, "O3": -1.06, "C4": 1.05, "O5": -1.06, "C6": 0.88, "O7": -1.06, "C8": 0.83, "O9": -1.07}, "work_function_eV": {"the_layer_alone": 6.9, "with_it": 6.55}, "wavenumbers_cm-1": "45 54 74 80 88 107 134 206 213 230 263 341 354 375 392 400 408 412 431 443 454 476 568 1553 1749 1834 2063", "to_the_nearest_spectators_Å": ["C2–C(l) 2.85", "C2–C(l) 2.93", "O7–O(l) 3.15"], "structure_Å": "Rh1 0.00 0.00 2.25; C2 1.04 -2.30 1.27; O3 0.94 -2.08 2.47; C4 0.00 0.24 4.15; O5 -0.02 0.42 5.28; C6 -1.90 -0.75 2.00; O7 -2.70 -1.00 2.82; C8 -0.59 1.84 1.92; O9 -1.00 2.79 2.49; Rh(s) -1.68 -0.82 0.03; Rh(s) 1.07 -0.80 -0.13; Rh(s) -0.29 1.53 -0.06; Rh(s) -0.30 -3.19 -0.05; Rh(s) 2.42 -3.17 0.03; C(l) 3.75 -3.15 1.55; C(l) -1.29 -4.07 1.48; O(l) -5.68 -0.07 2.47"}, "notes_on_the_results": {"doubts": ["Rh(CO)4* has a ligand that touches its Rh only by another atom than the usual C, which is 2.71 Å away.", "Rh(CO)4* on the clean face has a ligand that touches its Rh only by another atom than the usual C, which is 2.77 Å away."]}, "run_times": ["a search for a fragment's layers with the learned potential PET-MAD (104 atoms): 1,546 s on 16 vCPUs (AMD EPYC).", "anneals by molecular dynamics, and relaxations with a learned potential, and not DFT (76 atoms): 81 s on one shared H100.", "relaxations with a learned potential, and not DFT, 2 runs (76 to 85 atoms): 2 to 3 s each on one shared H100.", "rev-vdW-DF2 relaxation of a slab in our DFT code, 10 runs (76 to 85 atoms): 43 to 627 s each on 16 vCPUs (AMD EPYC, Intel Xeon).", "rev-vdW-DF2 single point on a slab in our DFT code, with a search for lower electronic states, 3 runs (76 to 85 atoms): 25 to 626 s each on 16 vCPUs (AMD EPYC, Intel Xeon).", "a search for a fragment's poses with the learned potential PET-MAD (73 atoms): 843 s on 16 vCPUs (AMD EPYC).", "a search for a fragment's poses among spectators with the learned potential PET-MAD (85 atoms): 418 s on 16 vCPUs (AMD EPYC).", "r²SCAN+rVV10 single point on a slab in our DFT code, with a search for lower electronic states, 2 runs (76 to 85 atoms): 157 to 222 s each on 16 vCPUs (AMD EPYC, Intel Xeon).", "optB88-vdW single point on a slab in our DFT code, with a search for lower electronic states, 2 runs (76 to 85 atoms): 47 to 84 s each on 16 vCPUs (AMD EPYC, Intel Xeon).", "RPBE single point on a slab in our DFT code, with a search for lower electronic states, 2 runs (76 to 85 atoms): 51 to 64 s each on 16 vCPUs (AMD EPYC, Intel Xeon).", "rev-vdW-DF2 force constants of an adsorbate by finite differences in our DFT code, 2 runs (85 atoms): 680 to 687 s each on 16 vCPUs (Intel Xeon)."]}